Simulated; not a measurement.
{"formula": "Hg2GeS4", "space_group": "I-4", "property": "relaxed structure and formation energy", "method": {"name": "r²SCAN", "program": "dft", "known_error": "On compounds other than oxides and halides in our tests, it missed measured formation enthalpies by 0.06 eV per atom and volumes by 1.6% on average. Its competing phases and elements may have used any of our builds. Put on one zero, their energies agreed within 0.13 meV per atom in nine of ten, but about one magnetic run in fifty ended in another state."}, "notes": ["A learned potential took the relaxation's first steps, and DFT finished it. No distortion of lower symmetry was looked for, except any that an order of spins or orbitals brings, so the crystal may be unstable against one.", "The values with spin–orbit coupling rest on a further run, with no atom moved. All the others leave it out.", "The hull is built from a list of measured and predicted phases of these elements, in the same method. Most of those were relaxed by a learned potential and then loosely by DFT, which in a few left the potential's cell as it was.", "A label such as Hg1 counts that element's sites, in the structure's order.", "The gap in r²SCAN is typically 20 to 30% too narrow, by our tests."], "structure": {"cell": {"a": 5.512, "c": 11.065}, "sites": [["Hg", "2a", 0, 0, 0], ["Hg", "2c", 0, 0.5, 0.25], ["Ge", "2b", 0, 0, 0.5], ["S", "8g", 0.1949, 0.2496, 0.6258]], "relaxed_in": "r²SCAN", "before_relaxation": {"source": "a calculated one from the Open Quantum Materials Database", "space_group": "I-4", "cell": {"a": 5.549, "c": 11.221}, "sites": [["Hg", "2a", 0, 0, 0], ["Hg", "2c", 0, 0.5, 0.25], ["Ge", "2b", 0, 0, 0.5], ["S", "8g", 0.1945, 0.2506, 0.6258]]}}, "values": {"formation_energy_eV_per_atom": -0.298, "energy_above_hull_meV_per_atom": 12, "cohesive_energy_eV_per_atom": 2.67, "band_gap_eV": 1.4, "gap_is_direct": false, "least_direct_gap_eV": 1.42, "density_g_per_cm3": 5.95, "volume_Å3_per_atom": 24.01, "magnetic_order": "none", "formation_energy_with_spin_orbit_eV_per_atom": -0.306, "band_gap_with_spin_orbit_eV": 1.4, "least_direct_gap_with_spin_orbit_eV": 1.4, "dimensions_of_bonding": 3, "is_polar": false, "nearest_neighbours_Å": {"Ge–S": 2.23, "Hg–S": 2.57}, "neighbours": {"Hg1": "4 S at 2.58 Å [HgS₄ tetrahedron, angles 107 to 115°]", "Hg2": "4 S at 2.57 Å [HgS₄ tetrahedron, angles 107 to 115°]", "Ge": "4 S at 2.23 Å [GeS₄ tetrahedron, angles 103 to 113°]", "S": "1 Ge at 2.23 Å and 2 Hg at 2.57 and 2.58 Å"}, "shortest_distances_of_other_pairs_Å": {"Hg–Ge": 3.9, "Hg–Hg": 3.9}, "lowest_mixture_of_other_formulas": [{"formula": "HgS", "space_group": "P3_221", "share_of_atoms": 0.571, "formation_energy_eV_per_atom": -0.24, "structure_is_from": "the Materials Project"}, {"formula": "GeS2", "space_group": "P2_1/c", "share_of_atoms": 0.429, "formation_energy_eV_per_atom": -0.402, "structure_is_from": "the Materials Project"}], "energy_above_that_mixture_meV_per_atom": 12}, "notes_on_the_results": {"notes": ["Through its 4 S, each Hg shares corners with 4 Hg (Hg–S–Hg 99°) and 4 Ge. Through its 4 S, Ge shares corners with 8 Hg.", "The formation energy is relative to solid Hg, diamond Ge and orthorhombic S₈.", "Another structure of this formula, one built by analogy in space group I-42m, lies 1 meV per atom below the crystal, which counts as a tie, and its volume is about 6% larger.", "The relaxed crystal is itself among the listed phases, one built by analogy with a form of Hg₂GeSe₄.", "No moments survive from a start with parallel spins.", "The band gap is indirect, from the zone-boundary point k = (0.5, 0.5, 0.5) to Γ. The least direct gap lies at Γ. Here k is in the reciprocal axes of the conventional cell."]}, "run_times": {"relaxation_and_ground_state": ["The learned potential PET-MAD, first guess at the structure, which DFT may not use (7 atoms): 9 s on 4 vCPUs (Intel Xeon).", "r²SCAN single point, 3 runs (7 atoms): from 7 s (32 k-points) to 24 s (245 k-points) on 4 vCPUs (Intel Xeon), summing to 55 s.", "r²SCAN relaxation (7 atoms, 4×4×4 k-mesh, 5 steps): 24 s on 4 vCPUs (Intel Xeon).", "r²SCAN single point with band energies, 2 runs (7 atoms, 4×4×4 k-mesh): 13 s (bands at 26 k-points) and 22 s (bands at 80 k-points) on 4 vCPUs (Intel Xeon).", "r²SCAN+SOC single point with band energies (7 atoms, 32 k-points, bands at 7 k-points): 20 s on 4 vCPUs (Intel Xeon).", "Together these used 9.5 vCPU-minutes."]}}